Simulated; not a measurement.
{"formula": "CsNaMg2Sb2", "space_group": "P4mm", "property": "refractive index and optical absorption", "method": {"name": "r²SCAN+rVV10 by independent particles, moved to HSE06's gap, without excitons, local fields, phonons or spin–orbit coupling", "program": "dft", "known_error": "In our tests on 54 crystals with direct gaps over 1.2 eV, it missed the refractive index measured below the gap by 3% on average, while Abbe numbers were about a quarter too high, and absorption near the edge was often only half the measured."}, "notes": ["If p, d or f levels of Sb form a band edge, spin–orbit coupling mixes them, which can shrink the spread between polarisations.", "The onsets share the error of HSE06's gap. In our tests on 150 semiconductors to which it gave 1 to 4 eV, HSE06 missed the measured gap by 0.3 eV on average, and was up to about 1 eV too narrow in ionic ones.", "The remaining notes are on the crystal's structure and ground state.", "The gap in r²SCAN+rVV10 is typically 20 to 30% too narrow, by our tests.", "With spin–orbit coupling a gap in r²SCAN+rVV10 is usually too narrow, so it needn't be nearer the real one than the gap without."], "caution": "Some of these results are doubtful; see the notes after them.", "structure": {"cell": {"a": 4.727, "c": 9.102}, "sites": [["Cs", "1a", 0, 0, 0], ["Na", "1b", 0.5, 0.5, 0.3539], ["Mg", "2c", 0.5, 0, 0.6214], ["Sb", "1a", 0, 0, 0.4273], ["Sb", "1b", 0.5, 0.5, 0.7978]], "relaxed_in": "r²SCAN+rVV10", "starting_structure": "a calculated one from the Open Quantum Materials Database"}, "values": {"refractive_index_at_long_wavelengths": 2.74, "electronic_permittivity": 7.53, "refractive_index_at_589_nm": 3.34, "refractive_index_at_589_nm_by_polarisation": {"across c": 3.29, "along c": 3.43}, "birefringence_at_long_wavelengths": 0.058, "birefringence_at_589_nm": 0.136, "abbe_number": null, "onset_of_direct_absorption_at_1_per_μm_eV": 1.55, "onset_above_band_gap_eV": 0.13, "onset_of_direct_absorption_at_10_per_μm_eV": 2.38, "direct_absorption_at_589_nm_per_μm": 4.9, "efficiency_of_an_ideal_solar_cell_0.5_μm_thick_by_direct_absorption_percent": 27.3}, "ground_state": {"method": "r²SCAN+rVV10", "program": "dft", "energy_above_hull_meV_per_atom": 36, "magnetic_order": "none"}, "notes_on_the_results": {"notes": ["Every transition is moved up by 0.18 eV, which makes the least direct gap 1.50 eV, as in HSE06. The band gap in HSE06 is 1.42 eV, and without phonons nothing is absorbed between the two.", "The transition across r²SCAN+rVV10's least direct gap, at Γ, is allowed: its Kane energy 2|p|²/m is 3.93 eV, as a mean over polarisations (5.9 across c and 0.00 along c). That is summed over the 2 transitions within about 0.03 eV of the lowest.", "Some polarisation reaches 1 per μm at 1.53 eV, and at 2.05 eV all of them do, a spread of 0.53 eV. By axis, it is first reached at 1.53 eV across c and 2.05 eV along c.", "Up to 8 eV, the mean ε₂, smoothed by 0.1 eV, has peaks of 13 at 3.7 eV and 14 at 4.5 eV.", "Light of 589 nm lies above the direct gap, so the index there is the real part of a complex one, which we haven't tested and which can change fast with the wavelength. The mean index rises by 0.5463 from 656 to 486 nm, for an Abbe number of 4.3, which doesn't count, since the crystal absorbs at or near those wavelengths.", "Sunlight (AM1.5G) offers 31.9 mA/cm² above the band gap of 1.42 eV, of which a film 500 nm thick on a mirror, with no reflection at its front, absorbs 26.4 by direct transitions. With only the radiative loss of a perfect absorber with that gap, a film's efficiency would be 27.3%.", "Spin–orbit coupling, which is left out, narrows the least direct gap by 0.21 eV, and may move the onsets by as much. The absorption at 589 nm could then be much stronger."]}, "run_times": {"this_property": ["HSE06 single point with band energies (6 atoms, 64 k-points, bands at 1 k-point): 16 s on 16 vCPUs (Intel Xeon).", "r²SCAN+rVV10 single point with independent-particle optics (6 atoms, 72 k-points, 70 bands, k·p interpolation between the k-points): 43 s on 4 vCPUs (Intel Xeon).", "r²SCAN+rVV10 single point with independent-particle optics (6 atoms, 72 k-points, 1 k-point for the optics, 11 empty bands): 35 s on 4 vCPUs (Intel Xeon).", "Together these used 9.5 vCPU-minutes."]}}